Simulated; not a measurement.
{"formula": "Ba2In5P5", "space_group": "Pnma", "property": "point defect", "of": {"defect": "N on P's site", "site": ["P", "4c", 0.3849, 0.25, 0.5116]}, "method": {"name": "HSE06 supercell at one k-point, with the atoms held where r²SCAN+rVV10 left them after a search in PBEsol, and corrected for its size", "program": "VASP 6.6.1, with our DFT code for the band gap and the permittivities, and pydefect 0.10.1 for the correction"}, "notes": ["VASP then ran HSE06 on one of the defect's structures and on the perfect cell, with the atoms held. Those are the states that were stable in r²SCAN or might become so, and the hybrid hasn't tested any other charge. The valence-band top is the perfect cell's highest level, moved by r²SCAN's step from its k-point to the true top, and the gap of 0.9 eV is HSE06's by our DFT code.", "An electron that might trap itself beside it wasn't sought. Only the nearest neighbours are listed, so longer bonds may be left out."], "caution": "The crystal's structure or ground state is in some doubt; see the notes after the results.", "structure": {"cell": {"a": 17.316, "b": 4.17, "c": 17.519}, "sites": [["Ba", "4c", 0.0196, 0.25, 0.1216], ["Ba", "4c", 0.0415, 0.25, 0.63], ["In", "4c", 0.1576, 0.25, 0.3102], ["In", "4c", 0.1717, 0.25, 0.9412], ["In", "4c", 0.2897, 0.25, 0.6258], ["In", "4c", 0.3134, 0.25, 0.2767], ["In", "4c", 0.3298, 0.25, 0.9725], ["P", "4c", 0.084, 0.25, 0.4412], ["P", "4c", 0.1046, 0.25, 0.8088], ["P", "4c", 0.3025, 0.25, 0.1249], ["P", "4c", 0.3849, 0.25, 0.5116], ["P", "4c", 0.3917, 0.25, 0.7353]], "relaxed_in": "r²SCAN+rVV10", "starting_structure": "a measured one from the Crystallography Open Database"}, "values": {"host_band_gap_eV": 0.86, "stable_charges": [0], "transition_levels": []}, "ground_state": {"method": "r²SCAN+rVV10", "program": "our DFT code", "energy_above_hull_meV_per_atom": 0, "magnetic_order": "none"}, "notes_on_the_results": {"notes": ["Charges from +2 to −2 were calculated, in a supercell of 144 atoms whose images lie 12.5 Å apart. There, at one mean-value k-point, away from Γ, VASP relaxed 17 defect structures with PBEsol, and then, with r²SCAN+rVV10, the best at each charge that the defect held. A relaxation stops, often at its first step in the second functional, once it is predicted to gain under 4 meV more in the first or 8 meV in the second, and that gain is counted. One that runs out of steps may have up to 50 meV left. The size correction (after Kumagai and Oba) uses a static permittivity of 18 to 22 by axis. Of three sites it is on the one that is lowest at a charge of 0, by 0.06 and 0.28 eV in PBEsol. Its other charges were started only there, and on another site its levels may differ. Of the five sites that P has, only three were calculated.", "The defect is neutral at every Fermi level, with no level found in the gap. No positive state was found to be stable in the gap. No negative state was found to be stable in the gap.", "Counting from the valence-band top, the study from r²SCAN+rVV10's energies, in the same gap, has no level in the gap.", "At a charge of 0, it has 3 In at 2.25 to 2.28 Å, where P had 3 In at 2.61 Å.", "The remaining notes are on the crystal's structure and ground state.", "At its size, the gap in r²SCAN+rVV10 is typically 20 to 40% too narrow, by our tests, and can be under half the real one."], "on_the_method": {"known_error": "This sort of defect wasn't checked systematically, but donors' levels deeper than 0.1 eV were 0.3 eV from measured ones on average, and anion vacancies' 0.5 eV."}}, "run_times": {"this_property": ["Our DFT code, r²SCAN single point (48 atoms, 8 k-points): 37 s on 4 vCPUs (AMD EPYC).", "Our DFT code, r²SCAN single point (48 atoms, 40 k-points): 25 s on 16 vCPUs (AMD EPYC).", "Our DFT code, r²SCAN single point with band energies, 2 runs (48 atoms, 24 k-points): 30 s (bands at 5 k-points) and 77 s (bands at 68 k-points) on 16 vCPUs (AMD EPYC).", "Our DFT code, HSE06 single point with band energies (48 atoms, 5 k-points, bands at 1 k-point): 4.8 min on 32 vCPUs (AMD EPYC).", "Our DFT code, r²SCAN single point with band energies (48 atoms, 24 k-points, bands at 4 k-points): 43 s on 4 vCPUs (Intel Xeon 6975P-C).", "Our DFT code, r²SCAN DFPT Γ-point phonons, permittivity and Born charges with their ground state (48 atoms, 40 k-points, further k-points of its own for the field's response): 27 min on 16 vCPUs (AMD EPYC).", "pydefect, finite-size charge corrections, 12 runs: 2 to 4 s each on 4 vCPUs, summing to 36 s.", "Its runs, timed or not, include those on the perfect crystal, and the semilocal search for the defect's structures."]}}